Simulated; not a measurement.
{"formula": "MnAu5Sb", "space_group": "P4/mmm", "property": "altermagnetism and spin splitting", "method": {"name": "r²SCAN", "program": "dft", "known_error": "Its classing of a given order agreed with a second analysis for all 137 antiferromagnets in our tests, so it is as sure as the calculated order and structure."}, "notes": ["In the calculated order, spins are opposed in half of the Mn–Mn pairs at 4.09 Å and in all at 5.79 Å. The real crystal's pattern can be another.", "The values leave out spin–orbit coupling.", "The remaining notes are on the crystal's structure and ground state.", "r²SCAN can give a metal moments that are too large, or that the real one lacks, and can choose the wrong order."], "caution": "The crystal's structure or ground state is in some doubt; see the notes after the results.", "values": {"is_altermagnet": false, "largest_spin_moment_within_a_sphere_μB": 4.38}, "structure": {"cell": {"a": 4.092, "c": 8.156}, "sites": [["Mn", "1a", 0, 0, 0], ["Au", "1c", 0.5, 0.5, 0], ["Au", "4i", 0, 0.5, 0.2485], ["Sb", "1d", 0.5, 0.5, 0.5]], "relaxed_in": "r²SCAN", "starting_structure": "a calculated one from the Alexandria database"}, "ground_state": {"method": "r²SCAN", "program": "dft", "energy_above_hull_meV_per_atom": 84, "magnetic_order": "antiferromagnetic"}, "notes_on_the_results": {"notes": ["It isn't an altermagnet, since a translation takes one spin's atoms to the other's, which makes the two spins' bands the same at every k-point. None of the orders that were searched is one.", "The remaining notes are on the crystal's structure and ground state.", "In its magnetic order, a distortion strains the crystal by up to 0.2%, which is averaged out in the structure that is given."]}}